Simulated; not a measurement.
{"material": "amorphous SiO₂/largely crystalline HfO₂ with an oxide layer of 75% La and 25% B", "family": "dipole layers between amorphous silica and largely crystalline hafnia", "design": {"dopant": "B", "codopant": "La", "share": 75}, "added_cations_1e14_per_cm2": {"B": 1.81, "La": 5.44}, "method": "Learned potentials made this structure. NEP89 quenched the two films, and PET-MAD relaxed them, and then, with every mass set to 25 u, melted the middle of the stack at 5000 K, held it at 3200 K for 4.5 ps, cooled it to 1400 K in 9 ps and then to 100 K, and relaxed it. r²SCAN at 500 eV (PAW, Γ point, dipole correction) then relaxed it for up to 12 steps, towards 0.12 eV/Å. Atoms tagged 0 stayed where the potentials put them, and those tagged 2 moved as one body. The undoped stacks' and crystalline oxides' values were calculated beforehand in the DFT code, with the same PAW files. A threshold shift is the vacuum step of a blank, which is the same stack with a layer of HfO₂, less this stack's.", "check_against_measurements": "This method missed its check: for six elements, differences between mean shifts were 0.32 V off, where 0.25 was allowed and predicting no change gives 0.44. That supports a large change's direction, and not its size. The other quantities are unchecked.", "limits": "There is no silicon channel, gate metal or fixed charge, and the layer was put at the interface by hand. The potentials have no explicit long-range electrostatics. PET-MAD's energies favour large dipoles more than r²SCAN's do, so it probably exaggerates differences between layers. The slab's free faces can set its gap. The melt's height is fixed by an assumed volume for each oxide, which the added thickness mostly repeats.", "note": "This is one small glass. Its step scatters from glass to glass by 0.6 to 1.2 V, depending on the layer, so only the mean of many is a prediction. A state's shares are as the DFT code divides it among the atoms, and another division would give other shares.", "zero_of_the_shifts": "The blank only adds HfO₂ to HfO₂, which should shift nothing, yet its vacuum step lies 0.26 ± 0.05 V from that of the stack with no layer, for an unknown cause. So the zero of these shifts is unsure by about that much, and those from the blank were mostly more negative than the measured ones.", "threshold_shift_of_all_cells_V": {"mean": -0.609, "standard_error": 0.068, "cells": 127, "mean_from_the_stack_with_no_layer": -0.345}, "r2SCAN": {"vacuum_step_hafnia_less_silica_eV": -0.191, "slab_gap_eV": 4.068, "highest_filled_state_shares": {"Si": 0.0, "O": 0.95, "Hf": 0.05, "La": 0.0, "B": 0.0}, "lowest_empty_state_shares": {"Si": 0.01, "O": 0.37, "Hf": 0.21, "La": 0.4, "B": 0.0}, "threshold_shift_V": -0.77, "largest_force_left_eV_per_angstrom": 0.094, "dopants": {"B": {"effective_coordination_number": 2.9, "oxygen_bond_angstrom": 1.364, "share_of_its_oxygens_on_Si": 0.4, "share_of_its_oxygens_on_Hf": 0.4}, "La": {"effective_coordination_number": 5.08, "oxygen_bond_angstrom": 2.421, "share_of_its_oxygens_on_Si": 0.12, "share_of_its_oxygens_on_Hf": 0.81}}, "Si_O_Si_bridges": 45, "oxygens_on_one_Si": 6, "O_O_bonds": 0}, "structure_from_the_learned_potentials": {"cell_angstrom": [10.5, 10.5, 29.0], "elements": "Si O Si O O Si Si O Si O O O O Si O Si O O O O Si O Si O O Si Si Si O O O O Si O O Si O O O Si O O O Si O Si O O O O O O O Si Si O O O O O O O Si Si Si O Si O O Si O O Hf Hf Hf Hf Hf O O O Hf Hf O Hf Hf O O O O O O Hf O O O O O O Hf Hf O Hf O O O O O O Hf O O O Hf O Hf O Hf Hf O O O O O Hf O Hf O O O O O Hf Hf O Hf Hf O O O O O O O O O La O O La O B La O O O O La La B O O O La O", "tags": "11110010100100000000010111100001010100101010001010110011000111111111001122212222211122112112121211111212111212122212112122121212122112212111212211111111111111111111", "positions_angstrom": [[7.27, 4.783, 9.013], [7.629, 1.526, 12.879], [0.797, 1.881, 10.985], [0.532, 8.443, 12.566], [0.617, 8.298, 5.621], [5.634, 7.336, 8.302], [5.525, 3.939, 11.396], [6.863, 6.361, 8.751], [9.668, 8.538, 11.617], [8.092, 10.269, 7.697], [0.619, 5.64, 5.757], [4.902, 8.136, 9.547], [3.835, 1.949, 5.131], [0.667, 4.243, 6.587], [4.625, 6.351, 7.476], [8.202, 0.136, 6.103], [4.425, 3.103, 7.372], [7.179, 9.641, 5.291], [0.771, 4.534, 8.185], [8.822, 2.155, 8.332], [4.677, 1.736, 8.211], [6.126, 3.991, 9.879], [8.435, 2.931, 6.965], [2.378, 9.163, 9.64], [6.612, 4.192, 12.572], [3.176, 6.024, 11.274], [3.773, 1.402, 11.094], [1.352, 7.004, 6.217], [7.817, 1.752, 5.98], [5.42, 7.312, 5.129], [9.778, 3.491, 6.265], [10.258, 8.988, 10.148], [3.579, 0.453, 5.774], [10.087, 1.443, 11.954], [2.006, 3.444, 6.154], [3.73, 8.83, 10.466], [9.753, 10.49, 5.623], [1.272, 7.04, 7.85], [2.155, 5.344, 12.325], [5.799, 8.831, 5.696], [3.389, 7.628, 11.54], [2.869, 7.014, 5.668], [4.844, 2.466, 11.787], [7.788, 0.97, 8.746], [6.238, 1.427, 8.535], [0.658, 9.84, 6.119], [8.575, 4.64, 10.019], [2.009, 0.063, 5.564], [0.223, 6.039, 10.178], [0.725, 9.852, 7.728], [8.024, 0.724, 10.318], [8.776, 9.737, 12.284], [3.978, 0.544, 7.352], [3.627, 3.347, 5.977], [0.95, 5.168, 13.381], [0.849, 0.868, 9.732], [5.976, 8.555, 7.289], [4.214, 4.76, 5.378], [7.401, 4.099, 7.488], [0.439, 3.405, 10.56], [8.773, 7.243, 11.866], [3.805, 1.844, 9.552], [10.004, 4.721, 10.807], [1.283, 5.87, 8.969], [8.595, 0.782, 11.852], [4.55, 5.222, 11.499], [0.916, 9.802, 9.321], [10.068, 4.865, 12.475], [4.566, 9.791, 5.213], [4.319, 6.324, 5.873], [2.286, 1.748, 11.679], [2.712, 5.782, 9.729], [6.86, 4.419, 22.339], [9.448, 2.666, 23.437], [4.197, 9.668, 23.43], [1.547, 3.117, 16.339], [9.45, 9.666, 23.435], [8.301, 0.92, 23.863], [5.451, 6.167, 21.854], [2.73, 6.168, 22.05], [1.614, 4.419, 22.341], [7.582, 9.785, 19.34], [5.726, 6.379, 18.364], [0.607, 2.718, 19.632], [9.447, 6.165, 23.437], [5.491, 4.422, 23.814], [7.09, 7.941, 20.173], [3.195, 6.321, 18.951], [0.241, 7.921, 23.803], [1.506, 1.03, 20.303], [3.04, 1.709, 16.004], [1.614, 7.919, 22.334], [7.697, 1.137, 17.701], [8.3, 4.419, 23.865], [5.368, 4.051, 15.188], [0.24, 4.414, 23.811], [9.44, 6.427, 18.565], [0.596, 4.424, 17.713], [0.861, 9.765, 19.58], [9.646, 0.911, 17.246], [5.815, 9.724, 18.374], [6.863, 7.914, 22.335], [2.713, 9.723, 18.732], [2.727, 2.671, 22.053], [9.151, 6.29, 15.768], [1.226, 4.138, 14.584], [8.145, 4.02, 14.904], [0.202, 2.661, 21.855], [1.202, 6.154, 18.97], [7.981, 6.165, 22.043], [1.194, 7.169, 17.289], [5.448, 2.677, 21.854], [6.864, 0.919, 22.336], [2.727, 9.67, 22.042], [9.81, 7.759, 16.952], [5.49, 0.92, 23.802], [9.174, 4.48, 16.671], [4.706, 2.696, 16.469], [8.301, 7.912, 23.863], [1.71, 4.348, 20.135], [7.976, 2.671, 22.049], [3.05, 7.923, 23.86], [6.932, 1.004, 20.246], [4.198, 2.67, 23.44], [9.49, 0.076, 19.324], [1.611, 0.919, 22.336], [9.254, 2.869, 19.138], [3.05, 0.917, 23.861], [0.786, 6.63, 14.106], [0.199, 9.67, 21.85], [5.491, 7.919, 23.806], [6.812, 2.838, 14.14], [7.263, 2.607, 19.096], [3.05, 4.422, 23.871], [4.199, 6.169, 23.439], [7.475, 6.103, 19.21], [5.45, 9.665, 21.847], [5.944, 1.446, 15.389], [0.672, 0.414, 15.158], [6.813, 4.451, 20.2], [0.206, 6.164, 21.856], [10.446, 8.638, 14.879], [0.241, 0.914, 23.809], [7.973, 9.666, 22.053], [8.927, 10.312, 15.567], [4.641, 6.283, 16.238], [7.597, 4.464, 17.796], [5.34, 2.829, 18.376], [2.446, 9.924, 16.489], [4.257, 8.511, 16.384], [10.169, 10.061, 15.058], [6.464, 9.546, 16.104], [1.054, 1.714, 17.902], [3.255, 4.104, 17.034], [9.923, 2.651, 16.224], [6.402, 7.298, 15.061], [4.273, 4.497, 19.698], [4.374, 8.411, 19.491], [0.461, 7.901, 13.795], [1.277, 7.876, 20.167], [4.142, 10.283, 11.184], [0.28, 9.585, 17.517], [7.816, 6.164, 13.687], [8.136, 8.661, 17.665]]}, "structure_after_r2SCAN": {"cell_angstrom": [10.5, 10.5, 29.0], "elements": "Si O Si O O Si Si O Si O O O O Si O Si O O O O Si O Si O O Si Si Si O O O O Si O O Si O O O Si O O O Si O Si O O O O O O O Si Si O O O O O O O Si Si Si O Si O O Si O O Hf Hf Hf Hf Hf O O O Hf Hf O Hf Hf O O O O O O Hf O O O O O O Hf Hf O Hf O O O O O O Hf O O O Hf O Hf O Hf Hf O O O O O Hf O Hf O O O O O Hf Hf O Hf Hf O O O O O O O O O La O O La O B La O O O O La La B O O O La O", "tags": "11110010100100000000010111100001010100101010001010110011000111111111001122212222211122112112121211111212111212122212112122121212122112212111212211111111111111111111", "positions_angstrom": [[7.232, 4.776, 8.991], [7.526, 1.366, 12.79], [0.742, 1.87, 10.984], [0.462, 8.135, 12.333], [0.617, 8.298, 5.621], [5.634, 7.336, 8.302], [5.474, 3.892, 11.295], [6.863, 6.361, 8.751], [9.576, 8.416, 11.46], [8.092, 10.269, 7.697], [0.619, 5.64, 5.757], [4.874, 8.131, 9.534], [3.835, 1.949, 5.131], [0.667, 4.243, 6.587], [4.625, 6.351, 7.476], [8.202, 0.136, 6.103], [4.425, 3.103, 7.372], [7.179, 9.641, 5.291], [0.771, 4.534, 8.185], [8.822, 2.155, 8.332], [4.677, 1.736, 8.211], [6.046, 3.966, 9.773], [8.435, 2.931, 6.965], [2.322, 9.114, 9.667], [6.625, 4.089, 12.389], [3.16, 5.995, 11.238], [3.713, 1.372, 11.071], [1.352, 7.004, 6.217], [7.817, 1.752, 5.98], [5.42, 7.312, 5.129], [9.778, 3.491, 6.265], [10.173, 8.925, 10.017], [3.579, 0.453, 5.774], [10.023, 1.464, 11.947], [2.006, 3.444, 6.154], [3.694, 8.8, 10.463], [9.753, 10.49, 5.623], [1.272, 7.04, 7.85], [2.132, 5.256, 12.228], [5.799, 8.831, 5.696], [3.389, 7.59, 11.543], [2.869, 7.014, 5.668], [4.794, 2.437, 11.741], [7.788, 0.97, 8.746], [6.238, 1.427, 8.535], [0.658, 9.84, 6.119], [8.528, 4.603, 9.982], [2.009, 0.063, 5.564], [0.184, 6.026, 10.135], [0.725, 9.852, 7.728], [8.038, 0.642, 10.286], [8.87, 9.67, 12.242], [3.978, 0.544, 7.352], [3.627, 3.347, 5.977], [0.907, 5.111, 13.275], [0.797, 0.825, 9.756], [5.976, 8.555, 7.289], [4.214, 4.76, 5.378], [7.401, 4.099, 7.488], [0.398, 3.392, 10.533], [8.57, 7.205, 11.622], [3.77, 1.817, 9.53], [9.955, 4.709, 10.755], [1.269, 5.87, 8.958], [8.588, 0.702, 11.826], [4.537, 5.197, 11.449], [0.872, 9.77, 9.316], [10.003, 4.914, 12.4], [4.566, 9.791, 5.213], [4.319, 6.324, 5.873], [2.237, 1.733, 11.662], [2.706, 5.792, 9.69], [6.652, 4.32, 22.0], [9.24, 2.567, 23.098], [3.989, 9.569, 23.091], [1.346, 2.911, 16.087], [9.242, 9.566, 23.096], [8.093, 0.82, 23.524], [5.243, 6.068, 21.515], [2.521, 6.069, 21.711], [1.406, 4.32, 22.002], [7.377, 9.643, 19.052], [5.506, 6.233, 18.053], [0.401, 2.618, 19.294], [9.239, 6.066, 23.098], [5.283, 4.323, 23.475], [6.869, 7.808, 19.857], [2.998, 6.169, 18.594], [0.033, 7.822, 23.464], [1.292, 0.931, 19.974], [2.822, 1.52, 15.683], [1.406, 7.82, 21.994], [7.486, 1.002, 17.38], [8.091, 4.32, 23.526], [5.118, 3.876, 14.891], [0.032, 4.315, 23.472], [9.245, 6.244, 18.226], [0.426, 4.231, 17.483], [0.674, 9.668, 19.242], [9.424, 0.765, 16.923], [5.618, 9.608, 18.079], [6.655, 7.815, 21.996], [2.505, 9.628, 18.372], [2.518, 2.572, 21.714], [9.046, 6.139, 15.439], [1.108, 3.985, 14.373], [7.934, 3.896, 14.73], [-0.006, 2.562, 21.516], [1.014, 6.029, 18.687], [7.773, 6.066, 21.704], [0.986, 7.02, 16.995], [5.24, 2.578, 21.515], [6.656, 0.82, 21.996], [2.518, 9.57, 21.703], [9.611, 7.627, 16.662], [5.282, 0.821, 23.463], [9.012, 4.367, 16.439], [4.47, 2.517, 16.182], [8.092, 7.813, 23.524], [1.518, 4.241, 19.831], [7.768, 2.571, 21.71], [2.842, 7.823, 23.521], [6.741, 0.883, 19.92], [3.989, 2.571, 23.101], [9.278, -0.077, 18.988], [1.403, 0.819, 21.997], [9.048, 2.724, 18.815], [2.842, 0.818, 23.522], [0.908, 6.553, 14.048], [-0.009, 9.571, 21.511], [5.283, 7.82, 23.467], [6.634, 2.709, 13.964], [7.06, 2.47, 18.77], [2.842, 4.323, 23.532], [3.991, 6.07, 23.1], [7.256, 5.976, 18.88], [5.242, 9.565, 21.508], [5.733, 1.284, 15.132], [0.396, 0.302, 14.832], [6.606, 4.328, 19.872], [-0.002, 6.065, 21.517], [10.29, 8.499, 14.6], [0.032, 0.815, 23.47], [7.765, 9.567, 21.714], [8.688, 10.086, 15.279], [4.385, 6.114, 15.961], [7.391, 4.347, 17.491], [5.141, 2.688, 18.066], [2.208, 9.74, 16.136], [4.023, 8.346, 16.121], [9.929, 9.906, 14.742], [6.235, 9.39, 15.835], [0.836, 1.516, 17.594], [3.041, 3.907, 16.779], [9.714, 2.524, 15.953], [6.191, 7.151, 14.813], [4.078, 4.339, 19.393], [4.146, 8.279, 19.147], [0.41, 7.736, 13.617], [1.108, 7.777, 19.83], [4.088, 10.256, 11.179], [0.068, 9.433, 17.197], [7.638, 6.067, 13.485], [7.916, 8.472, 17.394]]}, "run_times": ["melt and quench of 2 cells with the learned potential PET-MAD, 64 runs (164 atoms): 2,073 to 5,187 s each on 4 vCPUs (AMD EPYC, Intel Xeon).", "r²SCAN relaxation, 127 runs (164 atoms): 141 to 1,256 s each on 16 vCPUs (AMD EPYC, Intel Xeon).", "HSE06 single point, 4 runs (164 atoms): 614 to 1,033 s each on 16 vCPUs (Intel Xeon)."]}